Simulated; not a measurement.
{"formula": "Ba2O", "space_group": "P4/nmm", "property": "surface energy and work function", "of": {"face": "(1 0 0)", "termination": "half a plane of Ba2O, with Ba2O at 2.54 Å beneath it as cut"}, "method": {"name": "r²SCAN+rVV10 on a slab", "program": "dft", "known_error": "In our r²SCAN tests, work functions were 0.2 eV too low on average and up to 0.7 (37 faces of 16 crystals), and five elements' mean surface energies within 21% of measurement; compounds' are untested."}, "notes": ["The surface stress is rough: in our test on one face of a metal, it went from 0.8 to 1.9 N/m with the mesh and the thickness.", "Layers, chains or molecules can stay where the learned potential left them, with forces under the limit, so the outer atoms' moves are unsure.", "The cut leaves half of one plane on each side, and a face that ends in a whole plane can have very different values.", "The cut breaks 4.1 Ba–O (2.68 Å) bonds per nm², for the two new faces together.", "The slab is bare and stoichiometric. A learned potential (PET-OMat) chose its cut and starting positions, from which r²SCAN+rVV10 relaxed it, with its middle held. A reconstruction may have been missed, and no other thickness was tried."], "caution": "Some of these results are doubtful; see the notes after them.", "structure": {"origin_choice": 2, "cell": {"a": 5.083, "c": 9.49}, "sites": [["Ba", "2a", 0.75, 0.25, 0], ["Ba", "2c", 0.25, 0.25, 0.3463], ["O", "2c", 0.25, 0.25, 0.0896]], "relaxed_in": "r²SCAN+rVV10", "starting_structure": "a calculated one from the Open Quantum Materials Database", "slab": {"atoms": 36, "thickness_A": 15.2, "surface_cell": {"a": 5.08, "b": 18.98, "gamma": 90.0}}}, "values": {"surface_energy_J_per_m2": 0.4, "work_function_eV": 2.2, "tensile_surface_stress_averaged_over_directions_N_per_m": 0.6, "outer_atoms_move_out_from_slab_middle_A": {"Ba": {"least": -0.09, "greatest": 0.1}, "O": -0.26}}, "ground_state": {"method": "r²SCAN+rVV10", "program": "dft", "energy_above_hull_meV_per_atom": 52, "magnetic_order": "none"}, "notes_on_the_results": {"notes": ["Those differ slightly, which adds to the error of any difference between the runs, and can by itself fail a check.", "Another cut of this face gives 0.36 J/m².", "The remaining notes are on the crystal's structure and ground state.", "Another structure of this formula, one from our own calculations in space group Ibam, lies 30 meV per atom below the crystal."]}, "run_times": {"this_property": ["The learned potential PET-OMat, first guess at the structure, which DFT may not use (6 atoms): 10 s on 4 vCPUs (AMD EPYC).", "The learned potential PET-OMat, screening and relaxations of candidate slabs, 3 runs (at most 112 atoms): from 24 s (1 face) to 3.3 min (13 faces) on 16 vCPUs, summing to 4.4 min.", "r²SCAN+rVV10 relaxation in a fixed cell, 4 runs (cell with vacuum): from 14 s (12 atoms, 64 k-points, 5 steps) to 99 s (36 atoms, 16 k-points, 5 steps) on 16 vCPUs (AMD EPYC), summing to 3.2 min.", "r²SCAN+rVV10 single point, 6 runs: from 9 s (12 atoms, 121 k-points, cell with vacuum) to 58 s (36 atoms, 33 k-points, cell with vacuum) on 16 vCPUs (AMD EPYC), summing to 2.4 min.", "r²SCAN+rVV10 single point (6 atoms, 847 k-points): 15 s on 4 vCPUs (AMD EPYC).", "r²SCAN+rVV10 single point with band energies (12 atoms, 121 k-points, bands at 17 k-points, cell with vacuum): 13 s on 16 vCPUs (AMD EPYC).", "r²SCAN+rVV10 single point (18 atoms, 66 k-points, cell with vacuum): 59 s on 16 vCPUs (AMD EPYC).", "Together these used 3.0 vCPU-hours.", "These runs were for 4 cuts of its faces together."]}}